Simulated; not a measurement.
{"formula": "Cs4CdP2", "space_group": "R-3m", "property": "relaxed structure and formation energy", "method": {"name": "r²SCAN+rVV10", "program": "dft"}, "notes": ["A learned potential took the relaxation's first steps, and DFT finished it. No distortion of lower symmetry was looked for, except any that an order of spins or orbitals brings, so the crystal may be unstable against one.", "The hull is built from a list of measured and predicted phases of these elements, in the same method. Most of those were relaxed by a learned potential and then loosely by DFT, which in a few left the potential's cell as it was.", "A label such as Cs1 counts that element's sites, in the structure's order.", "The formation energy is relative to bcc Cs, hcp Cd and black P (measured enthalpies usually start from red P or else from white P, which lies higher).", "Our list of phases has no other structure of this formula, so none was compared."], "caution": "Some of these results are doubtful; see the notes after them.", "structure": {"cell": {"a": 6.172, "c": 28.113}, "sites": [["Cs", "6c", 0, 0, 0.2088], ["Cs", "6c", 0, 0, 0.384], ["Cd", "3a", 0, 0, 0], ["P", "6c", 0, 0, 0.085]], "relaxed_in": "r²SCAN+rVV10", "before_relaxation": {"source": "a calculated one, made by putting other elements into a structure from the Materials Project or the Crystallography Open Database and relaxing it with the learned potential PET-OMat", "space_group": "R-3m", "cell": {"a": 6.313, "c": 28.497}, "sites": [["Cs", "6c", 0, 0, 0.2086], ["Cs", "6c", 0, 0, 0.3864], ["Cd", "3a", 0, 0, 0], ["P", "6c", 0, 0, 0.0851]]}}, "values": {"formation_energy_eV_per_atom": -0.473, "energy_above_hull_meV_per_atom": 0, "cohesive_energy_eV_per_atom": 2.12, "band_gap_eV": 0.95, "gap_is_direct": false, "least_direct_gap_eV": 1.28, "density_g_per_cm3": 3.79, "volume_Å3_per_atom": 44.17, "magnetic_order": "none", "dimensions_of_bonding": 3, "is_polar": false, "nearest_neighbours_Å": {"Cd–P": 2.39, "Cs–P": 3.48}, "neighbours": {"Cs1": "4 P (1 at 3.48 and 3 at 3.73 Å) [CsP₄ tetrahedron]", "Cs2": "3 P at 3.69 Å [CsP₃, with angles of 113°]", "Cd": "2 P at 2.39 Å (180° apart)", "P": "1 Cd at 2.39 Å and 7 Cs (1 at 3.48, 3 at 3.69 and 3 at 3.73 Å) [PCdCs₇ cube]"}, "shortest_distances_of_other_pairs_Å": {"Cs–Cd": 3.84}, "lowest_mixture_of_other_formulas": [{"formula": "Cs3P", "space_group": "P6_3cm", "share_of_atoms": 0.571, "formation_energy_eV_per_atom": -0.35, "structure_is_by_analogy": true}, {"formula": "CsCdP", "space_group": "P4/nmm", "share_of_atoms": 0.429, "formation_energy_eV_per_atom": -0.491, "structure_is_from": "OQMD"}], "energy_above_that_mixture_meV_per_atom": -62}, "notes_on_the_results": {"notes": ["The relaxed crystal is itself among the listed phases, one built by analogy with a form of K₄CdP₂.", "No moments survive from a start with parallel spins.", "The band gap is indirect, from the zone-boundary point k = (0.5, 0, 0.5) to Γ. The least direct gap lies at Γ. Here k is in the reciprocal axes of the conventional cell.", "At its size, the gap in r²SCAN+rVV10 is typically 20 to 40% too narrow, by our tests, and can be under half the real one."], "on_the_method": {"known_error": "On compounds with a large volume per atom in our tests, it missed measured formation enthalpies by 0.06 eV per atom and volumes by 1.7% on average. Its competing phases and elements may have used any of our builds. Put on one zero, their energies agreed within 0.13 meV per atom in nine of ten, but about one magnetic run in fifty ended in another state."}}, "run_times": {"relaxation_and_ground_state": ["r²SCAN+rVV10 single point (7 atoms, 32 k-points, spin-polarised): 25 s on 4 vCPUs (Intel Xeon).", "r²SCAN+rVV10 relaxation (7 atoms, 64 k-points, 6 steps): 19 s on 4 vCPUs (Intel Xeon).", "r²SCAN+rVV10 relaxation (7 atoms, 196 k-points, 2 steps): 7 s on 16 vCPUs (Intel Xeon).", "r²SCAN+rVV10 single point with band energies, 2 runs (7 atoms, 108 k-points): 15 s (bands at 9 k-points) and 25 s (bands at 49 k-points) on 4 vCPUs (Intel Xeon).", "Together these used 7.5 vCPU-minutes."]}}